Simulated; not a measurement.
{"formula": "PtS2", "space_group": "R-3m", "property": "relaxed structure and formation energy", "method": {"name": "r²SCAN+rVV10", "program": "dft", "known_error": "On layered crystals in our tests, it missed measured formation enthalpies by 0.08 eV per atom and volumes by 1.9% on average. Its competing phases and elements may have used one too. Put on one zero, their energies agreed within 0.13 meV per atom in nine of ten, but about one magnetic run in fifty ended in another state."}, "notes": ["A learned potential took the relaxation's first steps, and DFT finished it. No distortion of lower symmetry was looked for, except any that an order of spins or orbitals brings, so the crystal may be unstable against one.", "The values with spin–orbit coupling rest on a further run, with no atom moved. All the others leave it out.", "The hull is built from a list of measured and predicted phases of these elements, in the same method. Most of those were relaxed by a learned potential and then loosely by DFT, which in a few left the potential's cell as it was.", "In our tests the cohesive energies of 22 transition metals missed by 0.4 eV per atom on average, and a compound carries its elements' errors in proportion.", "The formation energy is relative to fcc Pt and orthorhombic S₈.", "The gap in r²SCAN+rVV10 is typically 20 to 30% too narrow, by our tests."], "caution": "Some of these results are doubtful; see the notes after them.", "structure": {"cell": {"a": 3.523, "c": 18.561}, "sites": [["Pt", "3a", 0, 0, 0], ["S", "6c", 0, 0, 0.4005]], "relaxed_in": "r²SCAN+rVV10", "before_relaxation": {"source": "a calculated one from the Alexandria database", "space_group": "R-3m", "cell": {"a": 3.577, "c": 19.601}, "sites": [["Pt", "3a", 0, 0, 0], ["S", "6c", 0, 0, 0.3961]]}}, "values": {"formation_energy_eV_per_atom": -0.405, "energy_above_hull_meV_per_atom": 38, "cohesive_energy_eV_per_atom": 4.5, "band_gap_eV": 1.49, "gap_is_direct": false, "least_direct_gap_eV": 1.6, "density_g_per_cm3": 6.47, "volume_Å3_per_atom": 22.17, "magnetic_order": "none", "formation_energy_with_spin_orbit_eV_per_atom": -0.409, "band_gap_with_spin_orbit_eV": 1.52, "least_direct_gap_with_spin_orbit_eV": 1.6, "dimensions_of_bonding": 2, "is_polar": false, "nearest_neighbours_Å": {"Pt–S": 2.39}, "neighbours": {"Pt": "6 S at 2.39 Å [PtS₆ octahedron, angles 85 to 95°]", "S": "3 Pt at 2.39 Å"}, "shortest_distances_of_other_pairs_Å": {"Pt–Pt": 3.52}, "lowest_mixture_of_other_formulas": [{"formula": "PtS", "space_group": "P4_2/mmc", "share_of_atoms": 0.667, "formation_energy_eV_per_atom": -0.518, "structure_is_from": "the Materials Project"}, {"formula": "S", "share_of_atoms": 0.333}], "energy_above_that_mixture_meV_per_atom": -60}, "measured": ["Measured on PtS2 (P-3m1): band gap 0.95 eV (layer-type structure).", "Measured on PtS2 (P-3m1): band gap 0.95 eV.", "Measured on PtS2 (P-3m1): cohesive energy 4.25 eV per atom (heats of formation).", "Measured on PtS2 (hexagonal, P-3m1): density 7.85 g/cm³ (298 K).", "Measured on PtS2 (hexagonal, P-3m1): density 7.66 g/cm³ (powder).", "Measured on PtS2 (P-3m1): formation enthalpy -110.1 kJ/mol (298 K).", "Measured on PtS2 (P-3m1): formation enthalpy -108.8 kJ/mol.", "Measured on PtS2 (P-3m1): formation enthalpy -108.8 kJ/mol, or -0.3759 eV/atom.", "Measured on PtS2 (P-3m1): volume 18.26 Å³/atom (diffraction)."], "notes_on_the_results": {"notes": ["In a separate calculation of its elastic constants at 0 K, a strain lowered the structure's energy, so it came out mechanically unstable. These values are for it undistorted.", "The strongest bonds, judged by their lengths, form layers, and the shortest contact between those is S–S at 3.69 Å.", "The crystal lies 38 meV per atom above another structure of this formula, a measured one (COD 1541044) in space group P-3m1. That structure has a formation energy of −0.444 eV per atom and 18.7 Å³ per atom, and is listed with 3 atoms in its primitive cell. On its own mesh of k-points, that structure's gap is 0.9 eV in r²SCAN+rVV10 (a full calculation, which looks between those k-points, may find it up to 1 eV narrower, or closed).", "No moments survive from a start with parallel spins.", "The band gap is indirect, from a point near k = (0.12, 0.14, 0.13) to a point near k = (0, 0.25, 0.98). The least direct gap lies at a point near k = (0, 0.24, 0.83). Here k is in the reciprocal axes of the conventional cell."]}, "run_times": {"relaxation_and_ground_state": ["The learned potential PET-MAD, first guess at the structure, which DFT may not use (3 atoms): 11 s on 4 vCPUs (AMD EPYC).", "r²SCAN+rVV10 single point, 2 runs (3 atoms): 4 s (108 k-points) and 7 s (196 k-points, spin-polarised) on 4 vCPUs (AMD EPYC).", "r²SCAN+rVV10 relaxation, 3 runs (3 atoms): from 5 s (196 k-points, 2 steps) to 9 s (578 k-points, 4 steps) on 4 vCPUs (AMD EPYC), summing to 23 s.", "r²SCAN+rVV10 single point with band energies, 3 runs (3 atoms, 196 k-points): from 4 s (bands at 70 k-points) to 7 s (bands at 100 k-points) on 4 vCPUs (AMD EPYC), summing to 16 s.", "r²SCAN+rVV10+SOC single point with band energies (3 atoms, 108 k-points, bands at 13 k-points): 6 s on 4 vCPUs (AMD EPYC).", "Together these used 4.5 vCPU-minutes."]}}